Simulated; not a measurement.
{"formula": "BaNi2S4", "space_group": "P2_1/m", "property": "band gap under pressure", "method": {"name": "r²SCAN, from cells of slightly less and more volume with the shape and atoms relaxed, at 0 K", "program": "dft", "known_error": "In our tests of r²SCAN on nine mostly stiff crystals without moments, the gap's dE/d ln V was on average 1.0 eV from the measured one and its dE/dP 7 meV per GPa, though a soft crystal's error per GPa can be many times that."}, "caution": "Some of these results are doubtful; see the notes after them.", "values": {"gap_slope_with_pressure_meV_per_GPa": 5.9, "gap_slope_with_log_volume_eV": -0.31, "least_direct_gap_slope_with_log_volume_eV": -0.58, "hydrostatic_bulk_modulus_GPa": 52.7}, "structure": {"cell": {"a": 6.495, "b": 6.515, "c": 7.145, "beta": 109.43}, "sites": [["Ba", "2e", 0.2825, 0.25, 0.4927], ["Ni", "2a", 0, 0, 0], ["Ni", "2e", 0.5125, 0.25, 0.0079], ["S", "2e", 0.0254, 0.25, 0.8004], ["S", "2e", 0.7909, 0.25, 0.5134], ["S", "4f", 0.3595, 0.0034, 0.1237]], "relaxed_in": "r²SCAN", "starting_structure": "a guess, made by putting other elements into another crystal's structure, and relaxing or resizing it with learned potentials"}, "ground_state": {"method": "r²SCAN", "program": "dft", "energy_above_hull_meV_per_atom": 33, "band_gap_eV": 0.77, "magnetic_order": "none"}, "notes_on_the_results": {"notes": ["With 2% less and more volume (steps of 0.02 in ln V), and the shape and atoms relaxed, the pressure changes by +1.11 and −1.00 GPa, which is a bulk modulus of 52.7 GPa. Each 1% of volume changes a by 0.19%, b by 0.23% and c by 0.48%, and the angles too.", "The r²SCAN gap changes by +7 meV when squeezed and by −5 meV when stretched, so dE/d ln V is −0.31 eV and dE/dP is 5.9 meV per GPa.", "The least direct gap changes by +12 meV when squeezed and by −11 meV when stretched, so its dE/d ln V is −0.58 eV and its dE/dP is 11.0 meV per GPa.", "A slope of under 1 eV in the volume is within the method's error, so even its sign is unsure.", "The remaining notes are on the crystal's structure and ground state.", "At its size, the gap in r²SCAN is typically 20 to 40% too narrow, by our tests, and can be under half the real one."]}, "run_times": {"this_property": ["r²SCAN relaxation in a fixed cell, 9 runs (14 atoms, 150 k-points): from 12 s (1 step) to 27 s (5 steps) on 16 vCPUs (AMD EPYC), summing to 2.8 min.", "r²SCAN single point with band energies, 3 runs (14 atoms, 80 k-points): from 9 s (bands at 66 k-points) to 11 s (bands at 63 k-points) on 16 vCPUs (AMD EPYC), summing to 30 s.", "Together these used 53 vCPU-minutes."]}}